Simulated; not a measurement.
{"material": "amorphous Hf₀.₈Y₀.₂O₁.₁₆N₀.₅ on monolayer WS₂", "family": "amorphous insulators on monolayer channels", "design": {"channel": "WS2", "host": "Hf", "guest": "Y", "share": 0.2, "nitrogen": 0.3}, "what": "one cell of amorphous Hf₀.₈Y₀.₂O₁.₁₆N₀.₅", "formula": "Hf32Y8N20O46", "method": "Quenched from the melt with the learned potential PET-MAD, which also gave the vibrations, and relaxed with its cell in r²SCAN (our DFT code). The gap with vibrations is from one snapshot, so its difference from the gap at rest is noisy. A gap is at Γ. It passes over one filled level for every 20 anions, and up to as many empty ones that are spread over fewer than ten atoms. The optical permittivity is from r²SCAN in VASP.", "check_against_measurements": {"summary": "This method failed its check, against 20 barriers for holes by photoemission on MoS₂ and WS₂ of one or more layers. A change of insulator was 1.31 eV off (root mean square), where 0.5 was allowed and predicting no change gives 1.28. The values were 1.0 eV off, and the worst, one each of TiO₂ and ZnO, 2.5 eV. Three changes of channel on silica were 0.95 eV off, against 0.57. Six conduction edges by internal photoemission were from 0.4 eV too low to 1.4 eV too high. These figures are from before hydrogen was tethered to the anions in the melt. The channel's gap, which the barrier for electrons subtracts, is unchecked, as are the density, the permittivity and the bonds.", "properties": {}}, "caveats": ["By our own rule, a cell is partly crystallised if its cations' strongest Bragg peak is over half a perfect crystal's. Glassy ones have 0.15 to 0.4 of it, and some lie between.", "The hybrid's gaps of these glasses can miss those of real films by about 2 eV either way. Silica's is 9.9 eV against a measured 8.9 (Afanas'ev and Stesmans, 2000)."], "quench_ps": 13.8, "partly_crystallised": false, "density_g_cm3": 8.704, "optical_permittivity_zz": 4.899, "gap_ev": {"r2scan": 3.502, "hse06": 4.319, "dielectric_dependent_pbe0": 4.698, "dielectric_dependent_pbe0_with_vibrations": 4.43}, "cations": {"Hf": {"anions_around": 5.938, "median_bond_angstrom": 2.129}, "Y": {"anions_around": 6.875, "median_bond_angstrom": 2.358}}, "largest_force_left_ev_angstrom": 0.026, "structure_from_learned_potential": {"lattice_angstrom": [[11.24, 0.0, 0.0], [0.0, 11.24, 0.0], [0.0, 0.0, 11.24]], "sites_fractional": [["Hf", 0.7581, 0.1124, 0.6921], ["Hf", 0.9729, 0.3825, 0.0799], ["Hf", 0.1475, 0.1142, 0.2706], ["Y", 0.1519, 0.4427, 0.7839], ["N", 0.8959, 0.4613, 0.222], ["Y", 0.2413, 0.1548, 0.7636], ["Y", 0.4051, 0.1964, 0.0472], ["Hf", 0.6395, 0.777, 0.6662], ["N", 0.1607, 0.5364, 0.2504], ["O", 0.1235, 0.0725, 0.6234], ["O", 0.1251, 0.6408, 0.7412], ["Y", 0.461, 0.737, 0.0854], ["N", 0.2143, 0.781, 0.2395], ["Y", 0.4773, 0.9502, 0.8401], ["N", 0.8183, 0.939, 0.0772], ["O", 0.573, 0.6348, 0.5499], ["O", 0.0609, 0.5262, 0.998], ["O", 0.7271, 0.6295, 0.3685], ["N", 0.6341, 0.8855, 0.509], ["Hf", 0.7756, 0.9762, 0.4438], ["O", 0.3746, 0.0397, 0.6657], ["Hf", 0.9414, 0.1494, 0.9265], ["N", 0.8494, 0.7108, 0.9966], ["N", 0.177, 0.97, 0.3767], ["O", 0.3024, 0.6941, 0.5362], ["Y", 0.0309, 0.2198, 0.5244], ["Hf", 0.0632, 0.8273, 0.3582], ["Hf", 0.5576, 0.329, 0.7461], ["O", 0.6721, 0.9333, 0.7559], ["Hf", 0.9876, 0.6651, 0.887], ["Hf", 0.7359, 0.5259, 0.54], ["N", 0.7062, 0.3959, 0.4174], ["N", 0.698, 0.4363, 0.7008], ["N", 0.8698, 0.2135, 0.0818], ["N", 0.5302, 0.339, 0.9286], ["O", 0.0767, 0.3724, 0.4121], ["Hf", 0.005, 0.5158, 0.3599], ["O", 0.3567, 0.3738, 0.1223], ["O", 0.3408, 0.081, 0.9142], ["Hf", 0.7853, 0.8607, 0.8961], ["Hf", 0.8457, 0.3821, 0.7887], ["O", 0.6115, 0.8662, 0.9854], ["N", 0.7038, 0.1279, 0.5072], ["O", 0.4362, 0.4126, 0.6421], ["Hf", 0.2867, 0.634, 0.3658], ["Hf", 0.9797, 0.6788, 0.6188], ["O", 0.0546, 0.0357, 0.1267], ["Hf", 0.2392, 0.3784, 0.2591], ["O", 0.9014, 0.9046, 0.3189], ["N", 0.9322, 0.7942, 0.7733], ["Hf", 0.3398, 0.9119, 0.2883], ["O", 0.72, 0.0813, 0.2749], ["O", 0.007, 0.3095, 0.8856], ["O", 0.6876, 0.6304, 0.1414], ["O", 0.5885, 0.1266, 0.0476], ["Hf", 0.8247, 0.7694, 0.1699], ["Hf", 0.5194, 0.0654, 0.5492], ["O", 0.525, 0.5856, 0.9731], ["O", 0.3007, 0.6125, 0.0359], ["O", 0.244, 0.2285, 0.3727], ["N", 0.4517, 0.7667, 0.7245], ["O", 0.2777, 0.3338, 0.8854], ["O", 0.6976, 0.7063, 0.8228], ["Hf", 0.4147, 0.6096, 0.6402], ["O", 0.0488, 0.8408, 0.5577], ["Hf", 0.3446, 0.3227, 0.5055], ["Hf", 0.7244, 0.482, 0.254], ["N", 0.3561, 0.8416, 0.9563], ["O", 0.946, 0.5275, 0.7647], ["O", 0.9849, 0.7102, 0.2223], ["O", 0.0918, 0.0639, 0.8687], ["O", 0.8929, 0.2461, 0.6659], ["Hf", 0.5927, 0.7485, 0.3861], ["O", 0.4748, 0.9262, 0.1734], ["Hf", 0.8919, 0.0699, 0.1952], ["Hf", 0.1454, 0.6594, 0.1208], ["O", 0.9776, 0.1384, 0.3439], ["Hf", 0.6429, 0.2372, 0.372], ["N", 0.341, 0.4612, 0.3987], ["Hf", 0.6365, 0.9765, 0.1309], ["O", 0.0852, 0.6631, 0.4421], ["N", 0.4815, 0.212, 0.4489], ["O", 0.1924, 0.8777, 0.7579], ["Hf", 0.6896, 0.2842, 0.0187], ["O", 0.1106, 0.2877, 0.1606], ["O", 0.8722, 0.0177, 0.8228], ["Hf", 0.2734, 0.7378, 0.841], ["O", 0.1192, 0.7654, 0.9655], ["O", 0.6798, 0.8432, 0.2602], ["O", 0.9174, 0.5251, 0.5239], ["N", 0.7939, 0.434, 0.9686], ["Y", 0.2027, 0.9615, 0.0035], ["O", 0.4106, 0.9453, 0.4465], ["N", 0.4369, 0.7182, 0.3027], ["Hf", 0.0158, 0.9481, 0.714], ["O", 0.772, 0.2169, 0.8585], ["O", 0.1981, 0.311, 0.6339], ["Hf", 0.3888, 0.4637, 0.9619], ["O", 0.644, 0.3293, 0.1908], ["O", 0.2905, 0.0625, 0.1668], ["N", 0.5782, 0.1561, 0.7087], ["Y", 0.2578, 0.911, 0.571], ["O", 0.8774, 0.999, 0.5913], ["O", 0.3293, 0.557, 0.8008], ["Hf", 0.7033, 0.5924, 0.9626], ["O", 0.7964, 0.6992, 0.5984]]}, "structure_after_r2scan": {"lattice_angstrom": [[11.303, -0.042, 0.175], [-0.042, 11.258, 0.157], [0.175, 0.157, 11.158]], "sites_fractional": [["Hf", 0.7558, 0.1123, 0.6939], ["Hf", 0.9749, 0.3782, 0.0793], ["Hf", 0.1477, 0.1103, 0.2756], ["Y", 0.1545, 0.4426, 0.791], ["N", 0.8966, 0.4619, 0.2187], ["Y", 0.239, 0.1532, 0.7629], ["Y", 0.3997, 0.1992, 0.0437], ["Hf", 0.6404, 0.7782, 0.6668], ["N", 0.1617, 0.5376, 0.2528], ["O", 0.1269, 0.0719, 0.6218], ["O", 0.127, 0.6421, 0.7455], ["Y", 0.464, 0.7396, 0.0846], ["N", 0.2156, 0.7821, 0.2361], ["Y", 0.4802, 0.9583, 0.841], ["N", 0.8206, 0.9364, 0.0761], ["O", 0.5751, 0.6358, 0.5512], ["O", 0.066, 0.5229, 0.9949], ["O", 0.731, 0.6346, 0.3624], ["N", 0.6363, 0.887, 0.5048], ["Hf", 0.7817, 0.981, 0.4462], ["O", 0.3738, 0.0429, 0.6631], ["Hf", 0.938, 0.1531, 0.9162], ["N", 0.847, 0.7086, 0.9979], ["N", 0.1804, 0.9644, 0.3797], ["O", 0.3007, 0.6924, 0.5372], ["Y", 0.0339, 0.2179, 0.5247], ["Hf", 0.0624, 0.827, 0.3571], ["Hf", 0.5552, 0.3276, 0.7453], ["O", 0.675, 0.9343, 0.7499], ["Hf", 0.9904, 0.6645, 0.8901], ["Hf", 0.7355, 0.5284, 0.5375], ["N", 0.699, 0.4009, 0.4175], ["N", 0.6985, 0.433, 0.6987], ["N", 0.8754, 0.2093, 0.0778], ["N", 0.5329, 0.3433, 0.9295], ["O", 0.0698, 0.3718, 0.4047], ["Hf", 0.0009, 0.5192, 0.3563], ["O", 0.3533, 0.374, 0.1255], ["O", 0.3389, 0.0824, 0.9129], ["Hf", 0.7866, 0.8598, 0.8961], ["Hf", 0.8462, 0.3852, 0.7842], ["O", 0.6123, 0.8746, 0.9813], ["N", 0.704, 0.1299, 0.5092], ["O", 0.4364, 0.4119, 0.6402], ["Hf", 0.2838, 0.6326, 0.3681], ["Hf", 0.9781, 0.676, 0.6202], ["O", 0.0596, 0.0209, 0.1416], ["Hf", 0.2314, 0.3772, 0.2649], ["O", 0.8967, 0.8958, 0.3206], ["N", 0.9308, 0.7924, 0.7734], ["Hf", 0.3423, 0.9106, 0.2877], ["O", 0.7222, 0.0778, 0.2751], ["O", 0.0092, 0.3139, 0.8811], ["O", 0.6801, 0.6275, 0.1402], ["O", 0.5842, 0.1312, 0.052], ["Hf", 0.8234, 0.7648, 0.1729], ["Hf", 0.5197, 0.0622, 0.5475], ["O", 0.5245, 0.5869, 0.9753], ["O", 0.301, 0.616, 0.0337], ["O", 0.2371, 0.2258, 0.3833], ["N", 0.4509, 0.7673, 0.722], ["O", 0.2837, 0.3328, 0.8892], ["O", 0.6952, 0.708, 0.8244], ["Hf", 0.4139, 0.6105, 0.639], ["O", 0.0493, 0.8405, 0.5584], ["Hf", 0.3467, 0.321, 0.5069], ["Hf", 0.725, 0.4832, 0.2514], ["N", 0.3562, 0.8437, 0.956], ["O", 0.9445, 0.533, 0.7629], ["O", 0.9854, 0.7068, 0.2242], ["O", 0.0887, 0.0642, 0.8716], ["O", 0.8987, 0.2435, 0.6716], ["Hf", 0.5913, 0.7502, 0.3861], ["O", 0.4739, 0.9299, 0.1667], ["Hf", 0.8947, 0.0651, 0.1929], ["Hf", 0.1471, 0.6626, 0.122], ["O", 0.9744, 0.1288, 0.3477], ["Hf", 0.6461, 0.2388, 0.3713], ["N", 0.338, 0.4603, 0.3989], ["Hf", 0.6384, 0.9785, 0.1287], ["O", 0.0839, 0.6628, 0.4432], ["N", 0.4829, 0.2103, 0.4462], ["O", 0.1926, 0.8789, 0.7592], ["Hf", 0.6868, 0.2847, 0.0172], ["O", 0.1106, 0.2853, 0.1627], ["O", 0.8711, 0.017, 0.8207], ["Hf", 0.2784, 0.74, 0.8412], ["O", 0.1167, 0.7674, 0.9669], ["O", 0.6714, 0.8375, 0.2491], ["O", 0.9148, 0.5233, 0.5241], ["N", 0.7963, 0.4337, 0.9661], ["Y", 0.2011, 0.9598, 0.0056], ["O", 0.4149, 0.945, 0.4444], ["N", 0.4346, 0.7229, 0.3055], ["Hf", 0.0144, 0.9461, 0.7122], ["O", 0.7695, 0.2178, 0.8589], ["O", 0.199, 0.3122, 0.6366], ["Hf", 0.389, 0.4671, 0.9654], ["O", 0.6507, 0.3289, 0.1922], ["O", 0.2904, 0.0649, 0.1679], ["N", 0.5756, 0.1536, 0.7139], ["Y", 0.2577, 0.9125, 0.5707], ["O", 0.8806, 0.004, 0.5909], ["O", 0.3312, 0.5571, 0.8021], ["Hf", 0.7033, 0.5902, 0.9626], ["O", 0.7974, 0.7005, 0.5967]]}, "run_times": ["r²SCAN and HSE06 on the channel in our DFT code, 2 runs (3 to 12 atoms): 22 to 28 s each on 16 vCPUs (AMD EPYC, Intel Xeon).", "melt, quench and vibrations of the glass with PET-MAD, 6 runs (106 atoms): 1,800 to 2,693 s each on 4 vCPUs (AMD EPYC).", "r²SCAN relaxation of the glass in our DFT code, 6 runs (106 atoms): 135 to 585 s each on 16 vCPUs (AMD EPYC).", "levels of the glass in our DFT code, once with HSE06 and twice with dielectric-dependent PBE0, 6 runs (106 atoms): 565 to 1,145 s each on 16 vCPUs (AMD EPYC).", "melt and quench of the film with PET-MAD, 16 runs (128 atoms): 784 to 984 s each on 4 vCPUs (Intel Xeon).", "relaxation of the sheet on the film with PET-MAD and D3, 16 runs (164 atoms): 291 to 1,209 s each on 4 vCPUs (AMD EPYC, Intel Xeon).", "r²SCAN+rVV10 relaxation of the stack in our DFT code, 16 runs (164 atoms): 101 to 179 s each on 16 vCPUs (AMD EPYC)."]}